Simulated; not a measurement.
{"formula": "Rb5InI6", "space_group": "C2/m", "property": "relaxed structure and formation energy", "method": {"name": "r²SCAN+rVV10", "program": "our DFT code"}, "notes": ["A learned potential took the relaxation's first steps, and DFT finished it. No distortion of lower symmetry was looked for, except any that an order of spins or orbitals brings, so the crystal may be unstable against one.", "The values with spin–orbit coupling rest on a further run, with no atom moved. All the others leave it out. In our tests on six compounds, our DFT code and VASP differed by 0.01 eV per atom on average in the coupling's effect on the formation energy.", "The hull is built from a list of measured and predicted phases of these elements, in the same method. Most of those were relaxed by a learned potential and then loosely by DFT, which in a few left the potential's cell as it was.", "A label such as Rb1 counts that element's sites, in the structure's order.", "The formation energy is relative to bcc Rb, fcc In and solid I₂.", "Our list of phases has no other structure of this formula, so none was compared.", "The gap of a halide in r²SCAN+rVV10 is typically 25 to 35% too narrow, by our tests."], "structure": {"cell": {"a": 8.863, "b": 15.356, "c": 8.867, "beta": 109.48}, "sites": [["Rb", "2a", 0, 0, 0], ["Rb", "4g", 0, 0.3315, 0], ["Rb", "4h", 0, 0.1661, 0.5], ["In", "2d", 0, 0.5, 0.5], ["I", "4i", 0.2572, 0, 0.746], ["I", "8j", 0.2441, 0.3373, 0.7447]], "relaxed_in": "r²SCAN+rVV10", "before_relaxation": {"source": "a calculated one from the Alexandria database", "space_group": "C2/m", "cell": {"a": 9.075, "b": 15.72, "c": 9.073, "beta": 109.5}, "sites": [["Rb", "2a", 0, 0, 0], ["Rb", "4g", 0, 0.3323, 0], ["Rb", "4h", 0, 0.1665, 0.5], ["In", "2d", 0, 0.5, 0.5], ["I", "4i", 0.2576, 0, 0.7441], ["I", "8j", 0.2442, 0.3376, 0.7453]]}}, "values": {"formation_energy_eV_per_atom": -1.497, "energy_above_hull_meV_per_atom": 15, "cohesive_energy_eV_per_atom": 2.79, "band_gap_eV": 3.69, "gap_is_direct": true, "least_direct_gap_eV": 3.69, "density_g_per_cm3": 3.81, "volume_Å3_per_atom": 47.4, "magnetic_order": "none", "formation_energy_with_spin_orbit_eV_per_atom": -1.482, "band_gap_with_spin_orbit_eV": 3.6, "least_direct_gap_with_spin_orbit_eV": 3.6, "dimensions_of_bonding": 3, "is_polar": false, "nearest_neighbours_Å": {"In–I": 3.54, "Rb–I": 3.62}, "neighbours": {"Rb1": "6 I (4 at 3.62 and 2 at 3.70 Å) [RbI₆ octahedron]", "Rb2": "6 I (2 at 3.62, 2 at 3.63 and 2 at 3.68 Å) [RbI₆ octahedron]", "Rb3": "6 I (2 at 3.62 and 4 at 3.63 Å) [RbI₆ octahedron]", "In": "6 I at 3.54 Å [InI₆ octahedron]", "I1": "1 In at 3.54 Å and 5 Rb (4 at 3.63 and 1 at 3.70 Å)", "I2": "1 In at 3.54 Å and 5 Rb (3 at 3.62, 1 at 3.63 and 1 at 3.68 Å)"}, "lowest_mixture_of_other_formulas": [{"formula": "RbI", "space_group": "Fm-3m", "share_of_atoms": 0.833, "formation_energy_eV_per_atom": -1.71, "structure_is_from": "the Materials Project"}, {"formula": "InI", "space_group": "Cmcm", "share_of_atoms": 0.167, "formation_energy_eV_per_atom": -0.522, "structure_is_from": "the Materials Project"}], "energy_above_that_mixture_meV_per_atom": 15}, "notes_on_the_results": {"notes": ["The relaxed crystal is itself among the listed phases, one from Alexandria.", "No moments survive from a start with parallel spins.", "The band gap is direct, at the zone-boundary point k = (0, 0, 0.5). Here k is in the reciprocal axes of the conventional cell."], "on_the_method": {"known_error": "On compounds with a large volume per atom in our tests, it missed measured formation enthalpies by 0.06 eV per atom and volumes by 1.7% on average. Its competing phases and elements may have used any of our builds. Put on one zero, their energies agreed within 0.13 meV per atom in nine of ten, but about one magnetic run in fifty ended in another state."}}, "run_times": {"relaxation_and_ground_state": ["The learned potential PET-MAD, first guess at the structure, which DFT may not use (12 atoms): 8 s on 4 vCPUs (AMD EPYC).", "Our DFT code, r²SCAN+rVV10 single point (12 atoms, 3×3×3 k-mesh, spin-polarised): 10 s on 16 vCPUs (Intel Xeon).", "Our DFT code, r²SCAN+rVV10 single point (12 atoms, 18 k-points): 11 s on 4 vCPUs (Intel Xeon).", "Our DFT code, r²SCAN+rVV10 relaxation, 2 runs (12 atoms): 11 s (3×3×3 k-mesh, 5 steps) and 13 s (80 k-points, 2 steps) on 16 vCPUs (Intel Xeon).", "Our DFT code, r²SCAN+rVV10 single point with band energies, 2 runs (12 atoms, 3×3×3 k-mesh): 9 s (bands at 29 k-points) and 17 s (bands at 49 k-points) on 16 vCPUs (Intel Xeon).", "Our DFT code, r²SCAN+rVV10+SOC single point with band energies (12 atoms, 18 k-points, bands at 10 k-points): 16 s on 16 vCPUs (Intel Xeon).", "Together these used 22 vCPU-minutes."]}}